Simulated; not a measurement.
{"formula": "Ca2MgRh4As3", "space_group": "P-4m2", "property": "electric field gradients and quadrupole couplings", "method": {"name": "r²SCAN", "program": "dft", "known_error": "In our tests on 74 crystals, 83 quadrupole couplings of various elements lay typically 10% from the measured ones, and within 25% four times in five, though small ones can be far off."}, "notes": ["The gradients are for atoms at rest. Vzz is the tensor's principal value of largest size. A coupling is the size of eQVzz/h, for the isotope's tabulated quadrupole moment Q (Stone, IAEA, INDC(NDS)-0833, 2021). A site's number counts its element's sites in the structure's order."], "caution": "Some of these results are doubtful; see the notes after them.", "structure": {"cell": {"a": 4.091, "c": 10.648}, "sites": [["Ca", "2g", 0, 0.5, 0.2539], ["Mg", "1a", 0, 0, 0], ["Rh", "1c", 0.5, 0.5, 0.5], ["Rh", "1d", 0, 0, 0.5], ["Rh", "2g", 0, 0.5, 0.8554], ["As", "1b", 0.5, 0.5, 0], ["As", "2g", 0, 0.5, 0.6321]], "relaxed_in": "r²SCAN", "starting_structure": "a calculated one from the Alexandria database"}, "values": {"sites": {"Ca": {"Vzz_1e21_V_per_m2": 1.19, "asymmetry": 0.25, "isotope": "43Ca", "quadrupole_coupling_size_MHz": 1.17, "highest_NQR_line_MHz": 0.249}, "Mg": {"Vzz_1e21_V_per_m2": -0.19, "asymmetry": 0.0, "isotope": "25Mg", "quadrupole_coupling_size_MHz": 0.911, "highest_NQR_line_MHz": 0.273}, "Rh1": {"Vzz_1e21_V_per_m2": -1.09, "asymmetry": 0.0}, "Rh2": {"Vzz_1e21_V_per_m2": 2.05, "asymmetry": 0.0}, "Rh3": {"Vzz_1e21_V_per_m2": 11.2, "asymmetry": 0.38}, "As1": {"Vzz_1e21_V_per_m2": 1.32, "asymmetry": 0.0, "Vzz_axis": "along c", "isotope": "75As", "quadrupole_coupling_size_MHz": 9.96, "highest_NQR_line_MHz": 4.98}, "As2": {"Vzz_1e21_V_per_m2": -7.02, "asymmetry": 0.42, "Vzz_axis": "along c (towards a neighbouring Rh)", "isotope": "75As", "quadrupole_coupling_size_MHz": 52.8, "highest_NQR_line_MHz": 27.2}}}, "ground_state": {"method": "r²SCAN", "program": "dft", "energy_above_hull_meV_per_atom": 39, "magnetic_order": "none"}, "notes_on_the_results": {"notes": ["By Löwdin's projections, As1's p orbital along the axis of Vzz holds 1.28 electrons, and the two across it 1.35 each on average; As2's p orbital along the axis of Vzz holds 1.23 electrons, and the two across it 1.20 each on average. These counts move charge from anions to cations, so they compare only between sites with like neighbours, and to about 0.03 electron. In our tests an imbalance of under 0.2 electron followed the gradient poorly.", "At Ca, Mg, Rh1, Rh2 and Rh3, a coarser mesh of k-points may change the gradient by up to a quarter, or by 0.04 × 10²¹ V/m² where it is small."]}, "run_times": {"this_property": ["r²SCAN single point with electric field gradients (10 atoms, 2,250 k-points): 31 s on 16 vCPUs (AMD EPYC).", "r²SCAN single point with electric field gradients (10 atoms, 1,014 k-points): 31 s on 4 vCPUs (AMD EPYC).", "r²SCAN single point (10 atoms, 486 k-points): 26 s on 4 vCPUs (AMD EPYC).", "Together these used 12 vCPU-minutes."]}}